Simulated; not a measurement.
{"formula": "Zr3CuO", "space_group": "Cmcm", "property": "electron–phonon coupling and superconductivity", "method": {"name": "Harmonic phonons and their coupling to the electrons by linear response in r²SCAN, without spin–orbit coupling, and then the isotropic Eliashberg equations, with an assumed μ* of 0.13, the conventional value (arXiv:cond-mat/9604124), which we take at the phonons' root mean square energy", "program": "dft", "known_error": "In our tests on 39 superconductors it gave 0.3 to 5.5 times the measured transition temperature, and typically 1.3 times, on 20 its λ was typically 1.5 times the value inferred from experiment, and a few metals that hardly superconduct, or don't, got transitions of up to 12 K."}, "notes": ["The mesh of phonons stands for a supercell 11 Å wide. The electrons' smearing of 0.4 eV, with which the phonons were calculated, can hide a weak charge-density wave. For the sums over the Fermi surface, the phonons and their coupling were interpolated onto a much denser mesh.", "Our own script gets the gap at 0 K, which is Δ and not 2Δ, from the isotropic transition by Mitrović's fit, the coherence length from that gap, and the penetration depth from λ and the plasma energy, as means over directions for a crystal without defects.", "The remaining notes are on the crystal's structure and ground state.", "r²SCAN binds monovalent Cu in oxides too weakly against divalent Cu and the metal, by about 0.1 eV for each Cu atom in our test against measurement. So it makes Cu₂O unstable against CuO and Cu, though the real one is stable."], "values": {"electron_phonon_coupling_lambda": 0.73, "lambda_by_the_element_that_moves": {"Zr": 0.49, "Cu": 0.22, "O": 0.03}, "three_lowest_branches_share_of_lambda_percent": 42, "most_strongly_coupled_share_of_the_zone_that_gives_half_of_lambda_percent": 41, "superconducting_temperature_K": 4.4, "superconducting_temperature_at_other_mu_star_K": {"0.10": 5.8, "0.16": 3.2}, "superconducting_temperature_anisotropic_K": 4.6, "superconducting_temperature_by_mcmillans_formula_K": 4.8, "superconducting_temperature_by_allen_and_dynes_formula_K": 5.0, "superconducting_gap_meV": 0.68, "gap_spread_percent": 52, "london_penetration_depth_nm": 85, "coherence_length_nm": 50, "sommerfeld_coefficient_with_phonon_enhancement_mJ_per_K2_per_mol_of_formula_units": 15, "states_of_both_spins_at_fermi_level_per_eV_per_atom": 0.74, "plasma_energy_eV": 3.1, "root_mean_square_fermi_speed_1e6_m_per_s": 0.28, "coupling_weighted_logarithmic_mean_phonon_energy_meV": 14, "coupling_weighted_root_mean_square_phonon_energy_meV": 18, "lambda_times_mean_square_phonon_energy_meV2": 230, "phonon_energy_below_which_half_of_lambda_lies_meV": 14, "highest_phonon_energy_meV": 54}, "structure": {"cell": {"a": 3.366, "b": 11.081, "c": 8.811}, "sites": [["Zr", "4c", 0, 0.059, 0.25], ["Zr", "8f", 0, 0.3686, 0.054], ["Cu", "4c", 0, 0.751, 0.25], ["O", "4a", 0, 0, 0]], "relaxed_in": "r²SCAN", "starting_structure": "a calculated one from the Alexandria database"}, "ground_state": {"method": "r²SCAN", "program": "dft", "energy_above_hull_meV_per_atom": 8, "magnetic_order": "none"}, "notes_on_the_results": {"notes": ["The anisotropic transition temperature is from equations that let the gap vary over the Fermi surface, and follow the density of states away from the Fermi level. At a quarter of that temperature, the middle 90% of the states at the Fermi level have gaps of 0.51 to 0.87 meV, a spread of 52% of their mean.", "With an eighth of the points on the mesh for the Fermi surface, λ comes out within 1%, and the transition 0.1 K higher. The full mesh's density of states is within 3% of the converged one. The phonons' own mesh wasn't refined. At q = (0, 0, 0.5), q = (0, 1, 0), q = (0.5, 0.5, 0) and q = (0.5, 0.5, 0.5) in the reciprocal axes of the cell that is given, where a distortion would double the primitive cell, the phonons are merely interpolated, so an instability there could be missed."]}, "run_times": {"this_property": ["r²SCAN single point, 2 runs (10 atoms): 5 s (81 k-points) and 26 s (576 k-points) on 4 vCPUs.", "r²SCAN relaxation (10 atoms, 288 k-points, 2 steps): 69 s on 4 vCPUs (AMD EPYC 7R43).", "r²SCAN DFPT electron–phonon coupling with its ground state, Boltzmann resistivity and Eliashberg equations (10 atoms, 270 k-points, 10-point q-mesh, 5,120-point fine k- and q-mesh): 62 min on 60 vCPUs (AMD EPYC).", "Together these used 63 vCPU-hours."]}}